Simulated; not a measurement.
{"formula": "Cu2CdSnTe4", "space_group": "I-42m", "property": "core-level shift in X-ray photoemission", "of": {"line": "Cd 3d", "reference": "cadmium, in space group 194"}, "method": {"name": "r²SCAN without spin–orbit coupling, with a core electron taken out of one atom in a supercell of 64 atoms, and the valence electrons relaxed (ΔSCF). Our own script subtracts the reference crystal's result", "program": "VASP 6.6.1, with our DFT code and pydefect 0.10.1 for a charged supercell's images", "known_error": "In our tests on 31 lines of mostly covalent crystals with a gap and no oxygen or halogen, it missed the measured shifts by 0.3 eV on average, usually too high, and by about 0.9 in diamond, AlN and ZnS, while in ionic oxides most shifts were about 1 eV too high."}, "notes": ["The hole leaves the supercell charged. The screening part includes a correction of +0.12 eV for its periodic images, with the electrons' permittivity of 13.9 to 15.6 that our DFT code gives in r²SCAN.", "Counted from the valence band's top, as the known error's measurements of such crystals are too, a shift tells as much of that top as of the atom's charge. Counted from the Fermi level, as most spectra are, the line would lie higher by up to that top's real distance from the conduction band. The top is r²SCAN's, whose error differs between kinds of state, so a small shift between two crystals with unlike tops may be the functional's.", "If the valence band's top is mainly of the p states of Te, spin–orbit coupling would raise it, and the shift with it, by tenths of an eV.", "A positive shift is a higher binding energy than the reference's. The initial-state part is from the level's depth in the ground state, and the screening part is positive where the hole is screened less well than in the reference. Satellites, vibrations and surfaces are left out.", "The level's depth is from the crystal's own cell, and the screening part from two runs of the supercell with the same settings, with the hole and without. There the hole's atom is a species of its own, and the others may have softer PAW files.", "The reference was calculated at its measured structure.", "The remaining notes are on the crystal's structure and ground state.", "r²SCAN+rVV10 puts Cu's and Ag's filled d levels too high, so such a compound's gap is typically 0.6 to 1.1 eV too narrow, and can close.", "With spin–orbit coupling a gap in r²SCAN+rVV10 is usually too narrow, so it needn't be nearer the real one than the gap without."], "values": {"binding_energy_from_the_valence_band_top_eV": 405.22, "binding_energy_shift_eV": 0.02, "initial_state_part_eV": -0.57, "screening_part_eV": 0.59, "counted_from": "the valence band's top", "reference_counted_from": "the Fermi level"}, "structure": {"cell": {"a": 6.218, "c": 12.299}, "sites": [["Cu", "4d", 0, 0.5, 0.25], ["Cd", "2a", 0, 0, 0], ["Sn", "2b", 0, 0, 0.5], ["Te", "8i", 0.2479, 0.2479, 0.358]], "relaxed_in": "r²SCAN+rVV10", "starting_structure": "a calculated one from the Materials Project"}, "ground_state": {"method": "r²SCAN+rVV10", "program": "our DFT code", "energy_above_hull_meV_per_atom": 12, "magnetic_order": "none"}, "run_times": {"this_property": ["Our DFT code, r²SCAN DFPT permittivity and Born charges with their ground state (8 atoms, 147 k-points, 9×9×9 k-mesh for the density and further k-points of its own for the field's response): 71 s on 16 vCPUs (AMD EPYC).", "pydefect, image-charge correction: 2 s on 4 vCPUs (AMD EPYC).", "Its runs, timed or not, include those on its reference."]}}